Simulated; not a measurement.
{"formula": "Na5Nd4Si4O16F", "space_group": "I-4", "property": "relaxed structure and formation energy", "method": {"name": "r²SCAN", "program": "our DFT code", "known_error": "On compounds of trivalent lanthanides with 4f in the core in our tests, it missed measured volumes by 1.5% and five formation enthalpies by 0.1 eV per atom on average. Its competing phases and elements may have used any of our builds. Put on one zero, their energies agreed within 0.13 meV per atom in nine of ten, but about one magnetic run in fifty ended in another state."}, "notes": ["A learned potential took the relaxation's first steps, and DFT finished it. No distortion of lower symmetry was looked for, except any that an order of spins or orbitals brings, so the crystal may be unstable against one.", "The hull is built from a list of measured and predicted phases of these elements, in the same method. Most of those were relaxed by a learned potential and then loosely by DFT, which in a few left the potential's cell as it was.", "A label such as Na1 counts that element's sites, in the structure's order.", "Our list of phases has no other structure of this formula, so none was compared.", "Nd is calculated as trivalent, with its 4f electrons held in the core, so their moment and levels are left out. Its PAW file is pslibrary's, regenerated with an added f projector that was set by agreement with VASP.", "Holding 4f in the core leaves false steps in formation energy from one lanthanide to the next. In our tests against measurement, and relative to La₂O₃, the sesquioxides in plain r²SCAN are bound too weakly by 0.4 eV for each Pr, 0.25 for Nd and 0.1 for Sm, and too strongly by up to 0.1 for Tb to Er and 0.2 for Tm. Gd's and Lu's, with 4f in the valence, are 0.15 and 0.2 too weak on that scale. The steps are smaller in alloys. The energy above the hull mostly cancels these steps. A frozen 4f shell overstates the lanthanides' contraction. In our r²SCAN tests against measured cells, insulators' volumes were typically 2% too large with Pr or Nd and 1 to 2% too small with Dy to Tm, against 0.5% too large with Y, La or Lu.", "The gap in r²SCAN is usually too narrow, but the 4f levels that are left out, above all Pr's and Tb's, can really lie inside a wide gap, and make the real one narrower still."], "values": {"formation_energy_eV_per_atom": -3.14, "energy_above_hull_meV_per_atom": 0, "band_gap_eV": 5.35, "gap_is_direct": false, "least_direct_gap_eV": 5.39, "density_g_per_cm3": 4.6, "volume_Å3_per_atom": 12.99, "magnetic_order_without_4f_moments": "none", "dimensions_of_bonding": 3, "is_polar": false, "nearest_neighbours_Å": {"Si–O": 1.62, "Nd–O": 2.35, "Na–O": 2.45, "Nd–F": 2.6}, "neighbours": {"Na1": "8 O (4 at 2.57 and 4 at 2.97 Å) and 2 F at 2.74 Å", "Na2": "7 O at 2.45 to 3.00 Å [1 more O at 3.25 Å]", "Nd": "7 O at 2.35 to 2.60 Å and 1 F at 2.60 Å [1 more O at 3.35 Å]", "Si": "4 O (1 at 1.62, 2 at 1.63 and 1 at 1.65 Å) [SiO₄ tetrahedron, angles 104 to 112°]", "O1 and O2": "1 Si at 1.62 to 1.63 Å, 2 Nd at 2.35 to 2.45 Å and 2 Na (1 at 2.57 to 2.63 and 1 at 2.93 to 2.97 Å)", "O3": "1 Si at 1.63 Å, 4 Na (3 at 2.45 to 2.55 and 1 at 3.00 Å) and 1 Nd at 2.50 Å", "O4": "1 Si at 1.65 Å, 2 Nd at 2.42 and 2.60 Å and 1 Na at 2.45 Å", "F": "4 Nd at 2.60 Å and 2 Na at 2.74 Å"}, "shortest_distances_of_other_pairs_Å": {"Nd–Si": 3.03, "Na–Si": 3.15, "Na–Na": 3.29, "Na–Nd": 3.5, "Nd–Nd": 3.69}, "lowest_mixture_of_other_formulas": [{"formula": "NaNdSiO4", "space_group": "Pna2_1", "share_of_atoms": 0.933, "formation_energy_eV_per_atom": -3.15, "structure_is_from": "the Materials Project"}, {"formula": "NaF", "space_group": "Fm-3m", "share_of_atoms": 0.067, "formation_energy_eV_per_atom": -2.951, "structure_is_from": "the Materials Project"}], "energy_above_that_mixture_meV_per_atom": -3}, "structure": {"cell": {"a": 11.922, "c": 5.483}, "sites": [["Na", "2a", 0, 0, 0], ["Na", "8g", 0.0887, 0.3944, 0.4849], ["Nd", "8g", 0.1171, 0.8159, 0.4788], ["Si", "8g", 0.1016, 0.2476, 0.9905], ["O", "8g", 0.0362, 0.2155, 0.7396], ["O", "8g", 0.0464, 0.184, 0.2231], ["O", "8g", 0.106, 0.3835, 0.0293], ["O", "8g", 0.2021, 0.7697, 0.0532], ["F", "2b", 0, 0, 0.5]], "relaxed_in": "r²SCAN", "before_relaxation": {"source": "a calculated one from the Materials Project", "space_group": "I-4", "cell": {"a": 11.899, "c": 5.479}, "sites": [["Na", "2a", 0, 0, 0], ["Na", "8g", 0.0881, 0.3948, 0.483], ["Nd", "8g", 0.1172, 0.816, 0.4789], ["Si", "8g", 0.1014, 0.2477, 0.9907], ["O", "8g", 0.0361, 0.2161, 0.7389], ["O", "8g", 0.0459, 0.1834, 0.2227], ["O", "8g", 0.1057, 0.3839, 0.0308], ["O", "8g", 0.2019, 0.7695, 0.053], ["F", "2b", 0, 0, 0.5]]}}, "notes_on_the_results": {"notes": ["Through its 8 O and 2 F, Na1 shares faces with 8 Nd, edges with 4 Si, and corners with 10 Na. Through its 7 O, Na2 shares faces with 2 Nd, edges with 5 Na, 1 Nd and 2 Si, and corners with 4 Na, 2 Nd and 3 Si. Through its 7 O and 1 F, Nd shares faces with 4 Na and 2 Nd, edges with 1 Na and 2 Si, and corners with 2 Na, 3 Nd and 3 Si. Through its 4 O, Si shares edges with 3 Na and 2 Nd, and corners with 3 Na and 3 Nd.", "The formation energy is relative to bcc Na, double hcp Nd, diamond Si, O₂ molecules and F₂ molecules.", "The relaxed crystal is itself among the listed phases, one from the Materials Project, and the Materials Project or the COD lists a sample in its space group.", "No moments survive from a start with parallel spins.", "The band gap is indirect, from a point near k = (0, 0, 0.17) to Γ. At their nearest, the two edges' k-points lie 0.19 Å⁻¹ apart. The least direct gap lies at Γ. Here k is in the reciprocal axes of the conventional cell."]}, "run_times": {"relaxation_and_ground_state": ["The learned potential PET-OMat, first guess at the structure, which DFT may not use (30 atoms): 12 s on 4 vCPUs (AMD EPYC).", "Our DFT code, r²SCAN single point (30 atoms, 24 k-points, spin-polarised): 39 s on 4 vCPUs (AMD EPYC).", "Our DFT code, r²SCAN single point (30 atoms, 160 k-points): 22 s on 16 vCPUs (AMD EPYC).", "Our DFT code, r²SCAN relaxation (30 atoms, 24 k-points, 5 steps): 15 s on 16 vCPUs (AMD EPYC).", "Our DFT code, r²SCAN single point with band energies (30 atoms, 24 k-points, bands at 37 k-points): 21 s on 16 vCPUs (AMD EPYC).", "Our DFT code, r²SCAN single point with band energies (30 atoms, 24 k-points, bands at 9 k-points): 33 s on 4 vCPUs (AMD EPYC).", "Together these used 21 vCPU-minutes."]}}